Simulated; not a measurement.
{"material": "Ag(111) on Mo₂N(001) (anti-anatase structure)", "family": "metal films on conducting carbides and nitrides", "design": {"metal": "Ag(111)", "substrate": "Mo2N(001)"}, "interface": "Ag(111) on Mo₂N(001) (anti-anatase structure)", "metal_structure": "fcc", "model": "A clean film on a clean face, at 0 K. It is strained to a common cell with at least six of its atoms to a layer, and never to a smaller one or a multiple of that, even where the two lattices match, so it usually meets the face at many different sites. The work of adhesion is the work to part them, or twice the metal's surface energy if that is less. The contact angle follows from it by the Young–Dupré equation.", "method": "r²SCAN+rVV10 with PAW at 450 eV, in the DFT code. The learned potential PET-MAD searched for the face's reconstruction and the film's placing, and DFT relaxed the lowest that it found, with the ceramic's lower half held and the film's outer layers rigid. There is no dipole correction. Each material's crystal and surface energy, and an insulator's band edges, were calculated once beforehand, and aren't among this design's timed runs.", "check_against_measurements": {"summary": "The work of adhesion was compared with published wetting, mostly read at second hand (Samsonov 1980, Xiao 1996, Nicholas 1998, Frage 2002, and others). Nearly all is of liquid drops, whose works were divided by 0.78, the median ratio of the liquids' measured tensions to the calculated surface energies. Only six pairs on these crystals were scored, too few for a verdict. Changes between Ag, Cu, Co and Ni on TiN were 0.89 J/m² off, against 1.68 for predicting none. The one change of substrate was 2.7 J/m² off, against a single doubtful angle for Co on ZrN, so the least change is supported only for a change of metal. On TiN and TiC, Ag, Cu, Co and Sn came out 0.5 to 1.2 J/m² too high. Pairs that reacted in the laboratory or were disputed were left out, though some are allowed here, such as Co on TiC. The angle was not scored, and the height is unchecked. Those six are all on the rock salt structure. Two that were found later, Cu on Mo₂C and Ag on Ti₂SnC, were missed by 0.1 and 0.2 J/m². The second was calculated to wet fully, so its value is just twice silver's surface energy. The other structures are unchecked, as are films of Sb, Bi and compounds.", "properties": {"work of adhesion": {"bar": "missed, with an error in a change of 1.30 J/m² where at most 0.45 was allowed, on 4 independent changes where 8 were needed", "least_change_taken_as_resolved": "1.5 J/m²"}}}, "work_of_adhesion_J_per_m2": 2.22, "work_to_part_J_per_m2": 2.22, "work_to_part_before_sides_relax_J_per_m2": 2.41, "work_to_part_by_PET_MAD_J_per_m2": 1.71, "given_back_as_sides_relax_J_per_m2": {"film": 0.07, "ceramic": 0.12}, "contact_angle_degrees": 38, "metal_surface_energy_J_per_m2": 1.24, "ceramic_surface_energy_mean_of_both_faces_J_per_m2": 2.3, "first_layer_above_highest_ceramic_atom_angstrom": 2.39, "first_layer_to_nearest_ceramic_atom": {"Ag–Mo": {"least_angstrom": 2.75, "mean_angstrom": 2.87, "film_atoms": 12, "film_atoms_near_the_least": 11, "near_means_within_angstrom": 0.35}, "Ag–N": {"least_angstrom": 2.45, "mean_angstrom": 2.99, "film_atoms": 12, "film_atoms_near_the_least": 4, "near_means_within_angstrom": 0.35}}, "in_the_top_angstrom_of_a_cell_of_the_bare_face": "1 N and 2 Mo", "area_angstrom2": 90.2, "film_principal_strains": [0.0423, 0.0029], "angle_as_laid_between_film_shortest_in_plane_bond_and_face_shortest_repeat_degrees": 14.0, "k_mesh": [4, 2, 1], "crystals": ["Mo₂N is indexed in I41/amd, with a = 4.248 Å, c = 7.903 Å, as DFT relaxed it. It started from the Crystallography Open Database's entry 1541975, which PET-MAD relaxed first."], "structure_relaxed_by_PET_MAD": {"cell_angstrom": [[4.248, 4.248, 0.0], [-8.495, 12.743, 0.0], [0.0, 0.0, 30.793]], "elements": ["Mo", "Mo", "Mo", "Mo", "Mo", "N", "N", "N", "N", "N", "Mo", "Mo", "Mo", "Mo", "Mo", "Mo", "Mo", "Mo", "Mo", "Mo", "N", "N", "N", "N", "N", "Mo", "Mo", "Mo", "Mo", "Mo", "Mo", "Mo", "Mo", "Mo", "Mo", "N", "N", "N", "N", "N", "Mo", "Mo", "Mo", "Mo", "Mo", "Mo", "Mo", "Mo", "Mo", "Mo", "N", "N", "N", "N", "N", "Mo", "Mo", "Mo", "Mo", "Mo", "Mo", "Mo", "Mo", "Mo", "Mo", "N", "N", "N", "N", "N", "Mo", "Mo", "Mo", "Mo", "Mo", "Mo", "Mo", "Mo", "Mo", "Mo", "N", "N", "N", "N", "N", "Mo", "Mo", "Mo", "Mo", "Mo", "Ag", "Ag", "Ag", "Ag", "Ag", "Ag", "Ag", "Ag", "Ag", "Ag", "Ag", "Ag", "Ag", "Ag", "Ag", "Ag", "Ag", "Ag", "Ag", "Ag", "Ag", "Ag", "Ag", "Ag", "Ag", "Ag", "Ag", "Ag", "Ag", "Ag", "Ag", "Ag", "Ag", "Ag", "Ag", "Ag", "Ag", "Ag", "Ag", "Ag", "Ag", "Ag", "Ag", "Ag", "Ag", "Ag", "Ag", "Ag"], "positions_angstrom": [[-4.236, 8.496, 5.77], [-4.236, 12.744, 5.77], [-8.483, 12.744, 5.77], [0.012, 4.249, 5.77], [0.012, 8.496, 5.77], [-4.248, 10.618, 5.5], [-4.248, 14.866, 5.5], [-0.001, 2.123, 5.5], [-0.001, 6.371, 5.5], [-0.001, 10.618, 5.5], [-2.124, 10.621, 5.861], [-6.372, 10.621, 5.861], [2.124, 2.125, 5.861], [2.124, 6.373, 5.861], [-2.124, 6.373, 5.861], [-2.12, 8.494, 7.546], [-2.12, 12.741, 7.546], [-6.368, 12.741, 7.546], [2.127, 4.246, 7.546], [-2.12, 4.246, 7.546], [-4.248, 8.495, 7.765], [-4.248, 12.742, 7.765], [4.247, 4.247, 7.765], [-0.001, 4.247, 7.765], [-0.001, 8.495, 7.765], [-4.254, 10.619, 7.66], [-4.254, 14.867, 7.66], [-0.006, 2.124, 7.66], [-0.006, 6.371, 7.66], [-0.006, 10.619, 7.66], [-2.124, 10.619, 9.612], [-6.372, 10.619, 9.612], [2.124, 2.124, 9.612], [2.124, 6.372, 9.612], [-2.124, 6.372, 9.612], [-2.124, 8.496, 9.722], [-2.124, 12.743, 9.722], [-6.372, 12.743, 9.722], [2.124, 4.248, 9.722], [-2.124, 4.248, 9.722], [-4.248, 8.496, 9.832], [-4.248, 12.743, 9.832], [0.0, 0.0, 9.832], [-0.0, 4.248, 9.832], [-0.0, 8.496, 9.832], [-4.25, 10.614, 11.504], [-4.247, 14.872, 11.499], [-0.0, 2.121, 11.494], [0.001, 6.374, 11.494], [-4.248, 6.371, 11.494], [-2.129, 10.63, 11.71], [-6.377, 10.627, 11.723], [2.119, 2.13, 11.706], [2.119, 6.379, 11.709], [-2.129, 6.382, 11.698], [-2.118, 8.512, 11.77], [-2.117, 12.753, 11.779], [-6.375, 12.745, 11.774], [2.124, 4.255, 11.773], [-2.127, 4.25, 11.768], [-4.27, 8.508, 13.732], [-4.257, 12.745, 13.746], [4.226, 4.248, 13.737], [-0.005, 4.252, 13.725], [-0.023, 8.498, 13.727], [-4.266, 10.63, 13.588], [-4.249, 14.874, 13.577], [-0.012, 2.131, 13.569], [0.0, 6.379, 13.569], [-4.261, 6.38, 13.567], [-2.108, 10.642, 13.85], [-6.378, 10.605, 13.888], [2.114, 2.113, 13.842], [2.127, 6.375, 13.856], [-2.125, 6.359, 13.827], [-2.138, 8.452, 15.613], [-2.127, 12.792, 15.62], [-6.4, 12.758, 15.606], [2.108, 4.325, 15.621], [-2.142, 4.308, 15.598], [-4.276, 8.469, 15.802], [-4.277, 12.716, 15.823], [-8.52, 12.719, 15.81], [-0.033, 4.222, 15.795], [-0.02, 8.474, 15.811], [-4.125, 10.605, 15.644], [-4.341, 14.822, 15.64], [0.054, 2.114, 15.625], [-0.035, 6.347, 15.622], [0.103, 10.59, 15.618], [3.316, 7.993, 18.264], [3.996, 5.122, 18.304], [-3.761, 15.092, 18.382], [-1.075, 14.394, 18.243], [-0.328, 11.577, 18.315], [0.386, 8.646, 18.251], [5.538, 10.138, 18.17], [6.137, 7.176, 18.149], [-1.667, 17.217, 18.368], [1.111, 16.492, 18.314], [1.839, 13.771, 18.231], [2.42, 10.775, 18.007], [3.777, 9.657, 20.518], [4.479, 6.802, 20.579], [-3.312, 16.719, 20.659], [-0.48, 15.966, 20.631], [0.239, 13.165, 20.594], [0.944, 10.311, 20.547], [1.644, 7.501, 20.577], [6.577, 8.893, 20.569], [-1.187, 18.84, 20.637], [-2.594, 13.842, 20.645], [2.357, 15.271, 20.633], [3.032, 12.421, 20.535], [4.269, 11.235, 22.94], [4.977, 8.404, 22.94], [5.685, 5.572, 22.94], [0.021, 17.607, 22.94], [0.729, 14.775, 22.94], [1.437, 11.943, 22.94], [2.145, 9.111, 22.94], [2.853, 6.28, 22.94], [3.561, 3.448, 22.94], [-2.103, 15.483, 22.94], [-1.395, 12.651, 22.94], [-0.687, 9.819, 22.94], [3.325, 7.932, 25.293], [4.033, 5.1, 25.293], [-3.754, 15.011, 25.293], [-0.923, 14.303, 25.293], [-0.215, 11.471, 25.293], [0.493, 8.64, 25.293], [5.449, 10.055, 25.293], [6.157, 7.224, 25.293], [-1.63, 17.135, 25.293], [1.201, 16.427, 25.293], [1.909, 13.595, 25.293], [2.617, 10.763, 25.293]]}, "structure_relaxed_by_DFT": {"cell_angstrom": [[4.248, 4.248, 0.0], [-8.495, 12.743, 0.0], [0.0, 0.0, 30.793]], "elements": ["Mo", "Mo", "Mo", "Mo", "Mo", "N", "N", "N", "N", "N", "Mo", "Mo", "Mo", "Mo", "Mo", "Mo", "Mo", "Mo", "Mo", "Mo", "N", "N", "N", "N", "N", "Mo", "Mo", "Mo", "Mo", "Mo", "Mo", "Mo", "Mo", "Mo", "Mo", "N", "N", "N", "N", "N", "Mo", "Mo", "Mo", "Mo", "Mo", "Mo", "Mo", "Mo", "Mo", "Mo", "N", "N", "N", "N", "N", "Mo", "Mo", "Mo", "Mo", "Mo", "Mo", "Mo", "Mo", "Mo", "Mo", "N", "N", "N", "N", "N", "Mo", "Mo", "Mo", "Mo", "Mo", "Mo", "Mo", "Mo", "Mo", "Mo", "N", "N", "N", "N", "N", "Mo", "Mo", "Mo", "Mo", "Mo", "Ag", "Ag", "Ag", "Ag", "Ag", "Ag", "Ag", "Ag", "Ag", "Ag", "Ag", "Ag", "Ag", "Ag", "Ag", "Ag", "Ag", "Ag", "Ag", "Ag", "Ag", "Ag", "Ag", "Ag", "Ag", "Ag", "Ag", "Ag", "Ag", "Ag", "Ag", "Ag", "Ag", "Ag", "Ag", "Ag", "Ag", "Ag", "Ag", "Ag", "Ag", "Ag", "Ag", "Ag", "Ag", "Ag", "Ag", "Ag"], "positions_angstrom": [[-4.236, 8.496, 5.77], [-4.236, 12.744, 5.77], [-8.483, 12.744, 5.77], [0.012, 4.249, 5.77], [0.012, 8.496, 5.77], [-4.248, 10.618, 5.5], [-4.248, 14.866, 5.5], [-0.001, 2.123, 5.5], [-0.001, 6.371, 5.5], [-0.001, 10.618, 5.5], [-2.124, 10.621, 5.861], [-6.372, 10.621, 5.861], [2.124, 2.125, 5.861], [2.124, 6.373, 5.861], [-2.124, 6.373, 5.861], [-2.12, 8.494, 7.546], [-2.12, 12.741, 7.546], [-6.368, 12.741, 7.546], [2.127, 4.246, 7.546], [-2.12, 4.246, 7.546], [-4.248, 8.495, 7.765], [-4.248, 12.742, 7.765], [4.247, 4.247, 7.765], [-0.001, 4.247, 7.765], [-0.001, 8.495, 7.765], [-4.254, 10.619, 7.66], [-4.254, 14.867, 7.66], [-0.006, 2.124, 7.66], [-0.006, 6.371, 7.66], [-0.006, 10.619, 7.66], [-2.124, 10.619, 9.612], [-6.372, 10.619, 9.612], [2.124, 2.124, 9.612], [2.124, 6.372, 9.612], [-2.124, 6.372, 9.612], [-2.124, 8.496, 9.722], [-2.124, 12.743, 9.722], [-6.372, 12.743, 9.722], [2.124, 4.248, 9.722], [-2.124, 4.248, 9.722], [-4.248, 8.496, 9.832], [-4.248, 12.743, 9.832], [0.0, 0.0, 9.832], [0.0, 4.248, 9.832], [0.0, 8.496, 9.832], [-4.25, 10.609, 11.496], [-4.246, 14.875, 11.493], [-0.002, 2.119, 11.49], [0.001, 6.364, 11.488], [-4.248, 6.386, 11.486], [-2.126, 10.632, 11.725], [-6.373, 10.629, 11.736], [2.125, 2.129, 11.726], [2.125, 6.378, 11.721], [-2.124, 6.38, 11.716], [-2.136, 8.508, 11.785], [-2.12, 12.756, 11.779], [-6.375, 12.75, 11.787], [2.123, 4.253, 11.779], [-2.119, 4.256, 11.785], [-4.244, 8.511, 13.657], [-4.247, 12.752, 13.708], [4.24, 4.259, 13.674], [-0.002, 4.252, 13.67], [-0.004, 8.509, 13.68], [-4.251, 10.636, 13.581], [-4.243, 14.875, 13.57], [-0.002, 2.132, 13.57], [0.003, 6.384, 13.566], [-4.251, 6.384, 13.562], [-2.114, 10.645, 13.863], [-6.372, 10.64, 13.889], [2.12, 2.134, 13.862], [2.131, 6.411, 13.856], [-2.126, 6.375, 13.843], [-2.136, 8.48, 15.56], [-2.088, 12.773, 15.596], [-6.403, 12.735, 15.574], [2.124, 4.306, 15.587], [-2.127, 4.266, 15.574], [-4.24, 8.5, 15.708], [-4.253, 12.767, 15.786], [-8.501, 12.764, 15.739], [-0.012, 4.287, 15.734], [-0.007, 8.502, 15.77], [-4.184, 10.664, 15.652], [-4.307, 14.858, 15.637], [0.019, 2.182, 15.638], [-0.002, 6.4, 15.622], [0.038, 10.589, 15.625], [3.268, 7.937, 18.197], [3.946, 5.093, 18.219], [-3.794, 15.06, 18.33], [-1.127, 14.367, 18.151], [-0.364, 11.555, 18.251], [0.374, 8.64, 18.187], [5.484, 10.11, 18.121], [6.122, 7.102, 18.022], [-1.708, 17.167, 18.312], [1.09, 16.452, 18.237], [1.803, 13.755, 18.151], [2.379, 10.754, 17.879], [3.749, 9.626, 20.417], [4.466, 6.769, 20.479], [-3.342, 16.688, 20.564], [-0.5, 15.935, 20.528], [0.216, 13.148, 20.49], [0.929, 10.293, 20.458], [1.618, 7.469, 20.5], [6.546, 8.85, 20.465], [-1.208, 18.805, 20.54], [-2.612, 13.806, 20.545], [2.339, 15.239, 20.546], [3.001, 12.394, 20.429], [4.26, 11.199, 22.804], [4.968, 8.367, 22.804], [5.676, 5.535, 22.804], [0.012, 17.57, 22.804], [0.72, 14.738, 22.804], [1.428, 11.907, 22.804], [2.136, 9.075, 22.804], [2.844, 6.243, 22.804], [3.552, 3.411, 22.804], [-2.112, 15.446, 22.804], [-1.404, 12.615, 22.804], [-0.696, 9.783, 22.804], [3.316, 7.895, 25.157], [4.024, 5.063, 25.157], [-3.764, 14.974, 25.157], [-0.932, 14.266, 25.157], [-0.224, 11.435, 25.157], [0.484, 8.603, 25.157], [5.44, 10.019, 25.157], [6.148, 7.187, 25.157], [-1.64, 17.098, 25.157], [1.192, 16.39, 25.157], [1.9, 13.559, 25.157], [2.608, 10.727, 25.157]]}, "run_times": ["search of a film's placings with PET-MAD (138 atoms): 62 s on 16 vCPUs (AMD EPYC).", "r²SCAN+rVV10 relaxation of a slab, 5 runs (48 to 138 atoms): 122 to 1,133 s each on 16 vCPUs (AMD EPYC, Intel Xeon)."]}